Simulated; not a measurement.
{"formula": "SiO2", "space_group": "P3_221", "property": "a dopant's or impurity's charge states, levels and formation energy", "of": {"defect": "Gd on Si's site"}, "series": ["Guests on Si's site in SiO2 (P3_221)", "Gd on Si's site in different crystals"], "results": {"r²SCAN": {"method": {"name": "r²SCAN supercell at one k-point, searched from several starting structures in PBEsol, with more supplied afterwards, corrected for its size, and set against HSE06's band edges, with the energies of the states that are stable or nearly so from a larger supercell of 162 atoms, with the 4f electrons of Gd held in the core, as many as Gd³⁺ has", "program": "VASP 6.6.1 for the supercells and the alignment of the band edges, and our DFT code for the host's permittivities, gap in HSE06 and competing phases, with our own scripts for the search, the relaxations and the size correction", "known_error": "As it's run here, 23 levels of single acceptors were 0.20 eV from measured ones on average, or 48% of their mean depth, and mostly too deep. It gave no value for 1 more, which may be the harder ones. The tests of the method as it's run here weren't blind: the calculation, and our rules for which values count, were refined after results on those cases had been seen, though nothing was fitted to them. With earlier builds and no larger supercell, a blind test missed our pass mark on 15 acceptors, whose depths were 0.20 eV from measured ones on average (75% of the mean depth), and mostly too large. Any level at which the 4f shell of Gd gains or loses an electron is missing, and so is any charge that needs one. Localised holes have come out as much as 0.8 eV too deep, which for Zn in Ga₂O₃ was 108% of the measured depth. Formation energies were checked only for 8 interstitial 3d metals in Si, and were 0.43 eV (16%) from measured ones on average, and mostly too low.", "formation_energies": "They are VASP's, all raised by 0.14 eV, which is our DFT code's difference from it on single points at a charge of −1, each with its own elements. That is because VASP's PAW files here are lighter."}, "values": {"host_band_gap_in_HSE06_eV": 7.79, "stable_charges": [3, 0, -1], "further_charges_may_be_stable": true, "transition_levels": [{"charges": "+3/0", "above_valence_band_eV": null, "below_conduction_band_eV": null}, {"charges": "0/-1", "rests_on": "the carrier's orbital in the distorted cell without it, which avoids self-interaction", "above_valence_band_eV": 2.6, "below_conduction_band_eV": 5.2, "kind": "hole localised at the defect"}], "formation_energy_with_fermi_level_at_valence_band_top_eV": {"+3": 1.44, "+2": 2.9, "+1": 3.26, "0": 4.03, "-1": 6.63}, "formation_energy_with_fermi_level_in_mid_gap_eV": 2.73, "growth_for_these_energies": {"favours_the_defect": "most", "chemical_potentials_from_elements_at_0_K_eV": {"Gd": -8.32, "Si": -6.86}, "in_equilibrium_with": ["O₂ gas at 1000 K and 1 bar", "solid Gd₂Si₂O₇ from the Materials Project"]}, "unpaired_electrons_outside_4f_shells": {"+3": 2, "0": 1, "-1": 0}, "capture_of_a_carrier": {"charge_before": 0, "captures": "electron", "zero_phonon_line_eV": 5.2, "relaxation_energy_eV": 1.33, "mean_phonon_energy_meV": 82, "huang_rhys_factor": 16.1, "classical_barrier_to_nonradiative_capture_eV": 2.81, "emission_peak_if_radiative_eV": 3.87, "emission_width_at_300_K_eV": 0.81}}, "bader_charges": {"method": "Bader's partition of r²SCAN's density in our DFT code, on VASP's structures and spins, in units of e. They are usually much smaller than formal charges.", "by_the_cell's_charge": {"+3": {"guest": 2.24, "atom_that_it_replaces": 3.37, "nearest_neighbours": [{"element": "O", "count": 2, "mean_charge": -1.5, "in_the_perfect_crystal": -1.68}]}, "−1": {"guest": 2.2, "atom_that_it_replaces": 3.37, "nearest_neighbours": [{"element": "O", "count": 4, "mean_charge": -1.57, "in_the_perfect_crystal": -1.68}]}}}, "second_code": {"method": "Our DFT code repeated the stable states in r²SCAN as single points on VASP's structures and spins, with its own PAW files and its own energies of the elements. It then searched each for a lower electronic state, with the spin free and the atoms held. The structures, the band edges, any change in a larger supercell and any hydrogen-like estimate are taken from the first calculation, so those aren't checked. For a localised carrier only the closed shell at its structure was repeated, since its energy is taken from that.", "levels_above_valence_band": {"(0/−1)": {"VASP_eV": 2.6, "dft_eV": 2.58, "difference_as_percent_of_the_gap": -0.2}}, "formation_energy_from_the_elements_in_mid_gap": {"VASP_eV": 1.13, "dft_eV": 1.27, "difference_as_percent": 12.5}, "search_by_charge": {"+3": "It found no state more than 0.05 eV lower.", "−1": "It found no state more than 0.05 eV lower."}}}, "HSE06": {"method": {"name": "HSE06 supercell at one k-point, with the atoms relaxed from where r²SCAN left them after a search in PBEsol, and also from where the other hybrid did, and from the structures that were supplied afterwards, and corrected for its size, with r²SCAN's changes of energy in a larger supercell of 162 atoms, with the 4f electrons of Gd held in the core, as many as Gd³⁺ has", "program": "Our DFT code, after the semilocal runs in VASP 6.6.1, with our own scripts for the search, the relaxations and the size correction", "known_error": "As it's run here, 22 levels of single acceptors were 0.12 eV from measured ones on average, or 29% of their mean depth. It gave no value for 2 more, which may be the harder ones. The tests of the method as it's run here weren't blind: the calculation, and our rules for which values count, were refined after results on those cases had been seen, though nothing was fitted to them. Any level at which the 4f shell of Gd gains or loses an electron is missing, and so is any charge that needs one. It usually binds a localised hole less deeply than the study in r²SCAN does."}, "values": {"host_band_gap_eV": 7.82, "stable_charges": [3, 1, -1], "transition_levels": [{"charges": "+3/+1", "above_valence_band_eV": 1.05, "below_conduction_band_eV": 6.77}, {"charges": "+1/-1", "above_valence_band_eV": 1.73, "below_conduction_band_eV": 6.09}], "further_charges_may_be_stable": true}}, "DD-RSH-CAM": {"method": {"name": "DD-RSH-CAM supercell at one k-point, with the atoms relaxed from where r²SCAN left them after a search in PBEsol, and also from where the other hybrid did, and from the structures that were supplied afterwards, and corrected for its size, with r²SCAN's changes of energy in a larger supercell of 162 atoms, with the 4f electrons of Gd held in the core, as many as Gd³⁺ has", "program": "Our DFT code, after the semilocal runs in VASP 6.6.1, with our own scripts for the search, the relaxations and the size correction", "known_error": "As it's run here, 20 levels of single acceptors were 0.53 eV from measured ones on average, or 122% of their mean depth, and mostly too deep. We count that as a miss. It gave no value for 4 more, which may be the harder ones. The tests of the method as it's run here weren't blind: the calculation, and our rules for which values count, were refined after results on those cases had been seen, though nothing was fitted to them. Any level at which the 4f shell of Gd gains or loses an electron is missing, and so is any charge that needs one. Localised holes have come out over 1 eV too deep, which for Li in MgO is over 150% of the measured depth."}, "values": {"host_band_gap_eV": 10.96, "stable_charges": [3, 2, 1, 0, -1], "transition_levels": [{"charges": "+3/+2", "above_valence_band_eV": 3.0, "below_conduction_band_eV": 7.97}, {"charges": "+2/+1", "above_valence_band_eV": 3.46, "below_conduction_band_eV": 7.5}, {"charges": "+1/0", "above_valence_band_eV": 3.66, "below_conduction_band_eV": 7.3}, {"charges": "0/-1", "above_valence_band_eV": 3.79, "below_conduction_band_eV": 7.17}], "capture_of_a_carrier": {"charge_before": 0, "captures": "electron", "zero_phonon_line_eV": 7.17, "relaxation_energy_eV": 1.62, "mean_phonon_energy_meV": 88, "huang_rhys_factor": 18.4, "classical_barrier_to_nonradiative_capture_eV": 4.77, "emission_peak_if_radiative_eV": 5.56, "emission_width_at_300_K_eV": 0.92}, "further_charges_may_be_stable": true}}}, "formation_energy_from_the_elements_in_mid_gap": {"about": "The guest comes from its element at 0 K, and any atom that it replaces returns to its own, so no compound limits their chemical potentials. The Fermi level is in the middle of HSE06's gap, and each method has its own lowest charge there. The elements have r²SCAN's structures and magnetic orders in each method, but for weak moments and moves worth under 0.05 eV, and any change that r²SCAN found in a larger supercell is added in each, unless the notes on HSE06 say otherwise. Unless it's noted otherwise, the r²SCAN and rev-vdW-DF2 values are VASP's, shifted by our DFT code's difference from it on single points in r²SCAN. The HSE06 value comes from the same code and supercells as its levels, with no dispersion forces. The rev-vdW-DF2 value comes from single points in VASP on r²SCAN's structures and spins, at each charge within 0.5 eV of the lowest in r²SCAN. HSE06's and rev-vdW-DF2's formation energies haven't been checked against measurements. The 4f electrons of Gd are held in the core, in the metal too, which may move all these values alike by some tenths of an eV.", "r²SCAN": {"program": "VASP, shifted towards our DFT code", "charge": -1, "energy_eV": 1.27}, "HSE06": {"program": "our DFT code", "charge": -1, "energy_eV": 1.43, "by_charge_with_fermi_level_at_valence_band_top_eV": {"+3": -0.22, "+1": 1.88, "−1": 5.34}}, "rev-vdW-DF2": {"program": "VASP, shifted towards our DFT code", "charge": -1, "energy_eV": 1.02}, "agreement": {"on_the_sign": "they agree", "spread_eV": 0.41, "spread_as_percent_of_the_mean_size": 33}}, "explaining_quantities": {"about": "These are for the first supercell, and the charges that came out stable, except those whose energy is only an estimate. Each functional relaxes from the last one's structure, and stops once it's predicted to gain under 8 meV more (16 in r²SCAN, after its first step), so distances may be a few hundredths of an Å off its own minimum, or still the last one's. One k-point can split bonds that should be equal, by as much as 6% for a soft centre in a narrow gap, and so a splitting of that size doesn't show a real distortion. A guest's move off its site may be false too. Orbitals are Kohn–Sham ones at the supercell's one k-point, which misses the band edges, and count from that functional's own valence-band top with no correction for the cell's charge, so they aren't transition levels. The nearest atoms needn't all be bonded.", "host_band_edges_on_r²SCAN's_structure_with_the_mean_potentials_aligned": {"r²SCAN": {"valence_band_top_eV": 0.0, "conduction_band_bottom_eV": 6.6}, "HSE06": {"valence_band_top_eV": -0.89, "conduction_band_bottom_eV": 6.9}}, "host_static_permittivity_in_r²SCAN_principal_values": [4.4, 4.4, 4.6], "r²SCAN": {"moments_and_shares": "within VASP's atomic spheres", "nearest_atoms_of_the_replaced_atom_Å": {"O": [1.61, 1.61, 1.62, 1.62]}, "by_charge": {"+3": {"nearest_atoms_Å": {"O": [2.04, 2.1, 2.55, 2.62]}, "guest_off_its_site_Å": 1.81, "the_cell's_moment_μB": 2, "moment_on_the_guest_μB": 0.02, "highest_filled_orbital": {"eV": 1.01, "percent_on_the_guest": 5}, "lowest_empty_orbital": {"eV": 3.79, "percent_on_the_guest": 6}}, "0": {"nearest_atoms_Å": {"O": [2.06, 2.08, 2.09, 2.27]}, "guest_off_its_site_Å": 0.27, "largest_move_of_a_host_atom_Å": 0.84, "percent_of_the_trapped_carrier_on_the_guest": 4}, "-1": {"nearest_atoms_Å": {"O": [2.1, 2.1, 2.12, 2.12]}, "guest_off_its_site_Å": 0.27, "largest_move_of_a_host_atom_Å": 0.7, "the_cell's_moment_μB": 0, "highest_filled_orbital": {"eV": 0.73, "percent_on_the_guest": 5}, "lowest_empty_orbital": {"eV": 7.14, "percent_on_the_guest": 4}}}}, "HSE06": {"moments_and_shares": "Hirshfeld's and Voronoi's, in our DFT code", "nearest_atoms_of_the_replaced_atom_Å": {"O": [1.61, 1.61, 1.61, 1.61]}, "by_charge": {"+3": {"nearest_atoms_Å": {"O": [2.03, 2.09, 2.57, 2.62]}, "guest_off_its_site_Å": 1.79, "largest_move_of_a_host_atom_Å": 1.43, "the_cell's_moment_μB": 2, "moment_on_the_guest_μB": 0.03, "highest_filled_orbital": {"eV": 0.99, "percent_on_the_guest": 2}, "lowest_empty_orbital": {"eV": 5.68, "percent_on_the_guest": 4}}, "+1": {"nearest_atoms_Å": {"O": [2.11, 2.12, 2.4, 2.57, 2.59, 2.62]}, "guest_off_its_site_Å": 1.57, "largest_move_of_a_host_atom_Å": 1.51, "the_cell's_moment_μB": 0, "highest_filled_orbital": {"eV": 0.7, "percent_on_the_guest": 1}, "lowest_empty_orbital": {"eV": 6.64, "percent_on_the_guest": 4}}, "-1": {"nearest_atoms_Å": {"O": [2.1, 2.1, 2.13, 2.13]}, "guest_off_its_site_Å": 0.27, "largest_move_of_a_host_atom_Å": 0.7, "the_cell's_moment_μB": 0, "highest_filled_orbital": {"eV": 0.75, "percent_on_the_guest": 1}, "lowest_empty_orbital": {"eV": 8.36, "percent_on_the_guest": 1}}}}, "DD-RSH-CAM": {"moments_and_shares": "Hirshfeld's and Voronoi's, in our DFT code", "nearest_atoms_of_the_replaced_atom_Å": {"O": [1.59, 1.59, 1.59, 1.59]}, "by_charge": {"+3": {"nearest_atoms_Å": {"O": [2.02, 2.08, 2.6, 2.62]}, "guest_off_its_site_Å": 1.75, "largest_move_of_a_host_atom_Å": 1.47, "the_cell's_moment_μB": 2, "moment_on_the_guest_μB": 0.02, "highest_filled_orbital": {"eV": 1.08, "percent_on_the_guest": 2}, "lowest_empty_orbital": {"eV": 9.99, "percent_on_the_guest": 8}}, "+2": {"nearest_atoms_Å": {"O": [2.07, 2.09, 2.41, 2.52, 2.53]}, "guest_off_its_site_Å": 1.9, "largest_move_of_a_host_atom_Å": 1.94, "the_cell's_moment_μB": 1, "moment_on_the_guest_μB": 0.01, "highest_filled_orbital": {"eV": 0.93, "percent_on_the_guest": 2}, "lowest_empty_orbital": {"eV": 9.42, "percent_on_the_guest": 2}}, "+1": {"nearest_atoms_Å": {"O": [2.1, 2.1, 2.37, 2.52, 2.6]}, "guest_off_its_site_Å": 1.57, "the_cell's_moment_μB": 0, "highest_filled_orbital": {"eV": 0.78, "percent_on_the_guest": 1}, "lowest_empty_orbital": {"eV": 10.53, "percent_on_the_guest": 10}}, "0": {"nearest_atoms_Å": {"O": [2.05, 2.07, 2.09, 2.28]}, "guest_off_its_site_Å": 0.27, "largest_move_of_a_host_atom_Å": 0.88, "the_cell's_moment_μB": 1, "moment_on_the_guest_μB": 0.02, "highest_filled_orbital": {"eV": 0.63, "percent_on_the_guest": 1}, "lowest_empty_orbital": {"eV": 6.21, "percent_on_the_guest": 3}}, "-1": {"nearest_atoms_Å": {"O": [2.09, 2.09, 2.12, 2.12]}, "guest_off_its_site_Å": 0.3, "largest_move_of_a_host_atom_Å": 0.75, "the_cell's_moment_μB": 0, "highest_filled_orbital": {"eV": 0.86, "percent_on_the_guest": 2}, "lowest_empty_orbital": {"eV": 11.51, "percent_on_the_guest": 1}}}}}, "structure": {"host": {"relaxed_in": "r²SCAN", "relaxed_by": "our DFT code", "cell": {"a": 4.92, "c": 5.416}, "sites": [["Si", "3a", 0.4689, 0, "2/3"], ["O", "6c", 0.1439, 0.7308, 0.5489]], "starting_structure": "a measured one from the Crystallography Open Database"}, "defect_in_r²SCAN": {"supercell_vectors_Å": [[-4.92, -8.521, 0.0], [-9.839, 0.0, 0.0], [0.0, 0.0, -10.832]], "the_16_nearest_atoms_from_the_guest_by_charge_Å": {"+3": [["O", -0.55, 1.87, -0.61], ["O", -0.2, 0.4, 2.05], ["O", 0.38, -2.03, 1.5], ["O", 2.61, -0.05, 0.15], ["O", -2.59, 0.23, 0.42], ["O", 1.59, -0.77, -2.02], ["O", -0.72, -1.75, -1.97], ["Si", 0.23, -0.94, 2.78], ["Si", 2.74, -1.27, -0.96], ["Si", 0.33, -0.99, -3.01], ["O", -2.75, 1.28, 1.03], ["Si", 0.1, 3.23, -1.06], ["O", -0.27, 0.44, -3.39], ["O", 2.23, -2.62, -0.26], ["Si", 1.35, -3.22, 0.97], ["Si", -2.25, -2.27, -1.9]], "0": [["O", -1.09, 1.67, 0.54], ["O", 1.3, -0.37, 1.59], ["O", 1.19, 0.48, -1.65], ["O", -1.35, -1.57, -0.92], ["Si", 1.81, -1.83, 1.9], ["O", -1.58, -1.86, 2.16], ["O", 1.7, -2.76, 0.54], ["Si", -0.87, 2.62, 1.78], ["Si", 1.73, 1.92, -2.04], ["O", 1.71, 2.91, -0.72], ["Si", -0.9, -2.61, -2.12], ["O", -1.68, 1.96, -2.41], ["O", 0.68, 2.66, 2.31], ["O", 0.65, -2.52, -2.53], ["O", -3.6, -0.7, 1.01], ["O", -3.62, 0.81, -1.16]], "-1": [["O", -1.2, -1.59, -0.66], ["O", -1.19, 1.61, 0.64], ["O", 1.27, 0.43, -1.64], ["O", 1.27, -0.41, 1.65], ["Si", 1.79, -1.86, 1.97], ["Si", 1.79, 1.87, -1.97], ["Si", -0.88, -2.55, -1.87], ["Si", -0.88, 2.56, 1.86], ["O", 1.75, -2.81, 0.62], ["O", 1.75, 2.83, -0.63], ["O", -1.61, -1.9, 2.31], ["O", -1.62, 1.92, -2.31], ["O", 0.67, -2.55, -2.38], ["O", 0.67, 2.56, 2.37], ["O", -3.6, 0.77, -1.09], ["O", -3.6, -0.75, 1.09]]}}}, "notes": {"on all the methods": ["Charges from +3 to −1 were calculated, in a supercell of 72 atoms whose images lie 9.8 Å apart. There, at one mean-value k-point, away from Γ, VASP relaxed 88 defect structures with PBEsol, and then, with r²SCAN, the best at each charge that the defect held. A relaxation stops, often at its first step in the second functional, once it is predicted to gain under 4 meV more in the first or 8 meV in the second (16 after its first step), and that gain is counted. One that runs out of steps may have up to 50 meV left. The size correction (after Kumagai and Oba) uses a static permittivity of 4.4 to 4.6 by axis. Of the structures in PBEsol, 48 began from random distortions, at charges of +3, +2, +1 and −1. Where PBEsol left other forms near the best there, the lowest few were relaxed in r²SCAN too. Last, seven in PBEsol began from the best structure of a nearby charge. That stage found no clearly lower state that is counted. Since the first supercell's size can decide between close structures, four more of them, at charges of +2 and +1, were relaxed in r²SCAN in a larger one too. No clearly lower state came of that. After all that, two more structures were supplied, since other runs of ours suggested a lower state or a further stable charge. At +3 and +2 there were two that we had reached by relaxations, at this charge or others, from a structure that our searches by DFT had found for another guest in this crystal. Each was relaxed in r²SCAN in the first supercell and, if it was sound there, in the larger one, which decides. That lowered r²SCAN's own state by 1.29 eV at +3. At +2 it gave no clearly lower state that is counted in r²SCAN.", "At a charge of +3 the larger supercell changed the energy by far more than is usual, so the two cells may have relaxed to different structures, and the energies and levels there are less sure.", "Only the nearest neighbours are listed, so longer bonds may be left out.", "Every value leaves out spin–orbit coupling, which in r²SCAN hardly changes the host's gap.", "The host was relaxed with its symmetry kept. On a coarser k-mesh that both codes took, VASP's gap with the supercell's PAW files differs from our DFT code's in HSE06 by −0.005 eV (−0.1%), and in DD-RSH-CAM by −0.001 eV (+0.0%).", "DD-RSH-CAM's share of exact exchange comes from the electronic permittivity in r²SCAN, and wasn't made self-consistent. Fitted to the screening in the random-phase approximation on r²SCAN's bands, its inverse range is 1.42 Å⁻¹.", "The search can still miss a lower structure. In 91 settled defects of a random sample, twelve further random starting structures at each charge that they held lowered the least energy at some Fermi level by over 0.1 eV in 11, in r²SCAN's first supercell. The median of those falls was 0.4 eV (17% of the gap), and the largest 1.9 eV. Counting unstable charges too, 27 of 424 states fell by over 0.1 eV. This record's values include no such further random structures.", "To scale any error here, 0.1 eV is 1.3% of this crystal's gap in HSE06. The tests and other runs of ours that the methods' notes cite mostly used earlier builds of the programs."], "on r²SCAN": ["Aligned by the mean electrostatic potential, HSE06's valence-band top lies 0.89 eV below r²SCAN's, and its conduction-band bottom 0.30 eV above r²SCAN's, whose gap is 6.60 eV with the supercell's settings. Unless it is said below, a deep level stays put while those edges move, so its depth changes by that edge's shift.", "With r²SCAN, VASP also relaxed the states that are stable or nearly so in a larger supercell, of 162 atoms whose images lie 13.8 Å apart, and corrected them likewise. That changed their energies by +1.22 eV at +3, +0.46 eV at +2, +0.31 eV at +1, −0.12 eV at 0 with the hole trapped and −0.11 eV at −1. The results include those changes, while the structures and the relaxation that follows a capture are the first cell's. Any other charge takes the change of the nearest one that was repeated without a trapped carrier. Counting from the valence-band top, the first cell alone gave (+3/0) unsettled at 1.31 eV; (0/−1) at 2.59 eV. A still larger cell might move the formation energy by up to as much again, either way.", "The level (+3/0) isn't settled, since if the localised hole comes out too deep, it comes out too near the valence band. The crossing (+3/−1) doesn't depend on that, and lies 1.30 eV above the valence-band top. At the level (0/−1) the hole is localised on a single O (one with 1 Gd and 1 Si neighbours). Its energy is taken from the orbital that it empties, in the distorted cell with that orbital filled, since r²SCAN would spread it out, and moves with the valence-band top from r²SCAN to HSE06.", "At a charge of −1, it has 4 O at 2.11 Å, where Si had 4 O at 1.61 Å, and lies 0.3 Å off the site. At a charge of +3, with two unpaired electrons and 98% of the atoms' spin on two O, it has 2 O at 2.04 to 2.10 Å, where Si had 4 O at 1.61 Å (of which 2 O are now 2.64 to 3.20 Å away), and lies 1.8 Å off the site, and 2 Si atoms have moved 1.4 Å away from the defect's site, and two O have formed a bond of 1.22 Å. At a charge of 0 the defect has the localised hole. 78% of its orbital is on one O, with 13% in all on two more O nearby. The first O's bond to Si, of 1.57 Å, lengthens by 0.08 Å, and its bond to Gd, of 2.10 Å, lengthens by 0.17 Å. The O moves 0.21 Å relative to those neighbours.", "At a charge of +1 it or the atoms near it can rearrange, but the best such structure that was found misses being stable by 0.09 eV where it comes nearest: it has 3 O at 2.08 to 2.39 Å, where Si had 4 O at 1.61 Å (of which 1 O is now 3.23 Å away), and lies 1.6 Å off the site, and 2 O atoms have moved 1.2 to 1.5 Å off their sites, and two O have formed a bond of 1.47 Å.", "At a charge of 0 the defect can capture an electron from the conduction-band bottom, which frees 5.20 eV. The atoms then move, by 2.5 amu^½ Å in mass-weighted distance, and give 1.33 eV to phonons, so the emission peaks at 3.87 eV. Of that relaxation, 0.39 eV is the correction for the cell's size, mostly for the ions' polarisation beyond it. The motion and its forces are only those within the cell. By the forces that set off that motion, the phonons' mean energy is 82 meV, and so the Huang–Rhys factor is 16. That makes the band 0.78 eV wide at half its height in the cold, and 0.81 eV at 300 K. The two states' parabolas cross 2.8 eV up, which is the classical barrier to capture without light. Any error in HSE06's gap passes into these energies. Stiff modes rule the phonons' mean energy, so the Huang–Rhys factor is a lower bound. This isn't the light of a transition within Gd's own d or f shells, which wasn't calculated. In our tests of an earlier version of this method in GaN, emission peaks were 0.15 to 0.9 eV too low, or 4 to 26% of its gap.", "At a charge of 0 at least one starting structure didn't settle, or moved atoms too far out for this cell, and is left out. The 4f electrons of Gd are held in the core, so any band edge, level or trapping that they would bring is left out.", "By this method a hole also traps itself in the perfect crystal, by 0.68 eV, so no more than the rest of its depth binds it to the defect.", "These numbers aren't settled, and are only for information. Counted from the valence-band top, the runs put the level (+3/0) at 0.86 eV.", "O₂ is taken as no richer than at 1000 K and 1 bar, and all else is at 0 K. With the Fermi level less than 1.16 eV below the conduction-band bottom its energy is below zero, so it would form until it had pushed the Fermi level back.", "The supercell's shape and volume were held, and the strain around this Gd reaches its images, so the formation energies may be too high or too low.", "The size correction reaches 1.7 eV in the first supercell, so the energy at a charge of +3 and +2 is less sure. HSE06 often makes so wide a gap too narrow, by a few tenths of an eV or, in the widest, by over 2 eV, so levels may lie further from one edge or both than is given, and one just inside the true gap may be missed. The edges' error also passes into the formation energies of charged states, and of those with a shallow or localised carrier.", "At a charge of +3, some of the holes are in a bond between the host's own O atoms. In r²SCAN the lowest such bond that we found in the perfect crystal, calculated likewise, has its own level (+2/0) 1.00 eV below the valence-band top.", "The chemical potentials rest on energies at 0 K in r²SCAN, by our DFT code, of the elements, the host and any competing phases, each relaxed within its symmetry and searched for lower magnetic states in small cells. Those phases were picked from lists of known and predicted crystals by earlier calculations and learned potentials' estimates, so one may have been missed. Unmeasured cells that seem to be only the host with a little of the guest weren't counted.", "In our DFT code's runs too the 4f electrons of Gd were held in the core, which can put a potential that is counted from the metal some tenths of an eV off.", "Between the charges +3 and −1 this Gd's Bader charge changes by only 0.04 e, so the carriers that make that difference probably lie mostly on the host's atoms."], "on HSE06": ["Our DFT code then relaxed the perfect cell and eleven of the defect's structures in HSE06, on the same lattice. The perfect cell's atoms moved by up to 0.02 Å, which gained 0.04 eV, and the defect's structures were given the same moves beforehand. The valence-band top and the gap of 7.82 eV are HSE06's by our DFT code for the crystal's own cell, whose atoms were relaxed likewise, but on a k-mesh and with its symmetry kept. That widened the gap by 0.03 eV.", "At each structure's end our DFT code searched for a lower electronic state, with the net spin free. The atoms were held in that search, so it can miss a state that is lower only once they have moved. For the states that count it found none more than 0.03 eV lower.", "At a charge of +3 the defect was also relaxed from the structure and spin that it has in DD-RSH-CAM, which gave no clearly lower state that it holds tightly. At a charge of +2 the defect was also relaxed from the structure and spin that it has in DD-RSH-CAM, which gave no clearly lower state that it holds tightly. At a charge of +1 the defect was also relaxed from the structure and spin that it has in DD-RSH-CAM, which gave no clearly lower state that it holds tightly. Last, this hybrid relaxed the defect straight from each supplied structure. At +3 and +2 that gave the state that counts, whose gain on relaxing is from there.", "With r²SCAN, VASP also relaxed the states that are stable or nearly so in a larger supercell, of 162 atoms whose images lie 13.8 Å apart, and corrected them likewise. That changed their energies by +1.22 eV at +3, +0.46 eV at +2, +0.31 eV at +1, −0.12 eV at 0 and −0.11 eV at −1. HSE06 wasn't run in that cell, and its energies at those charges are given the same changes. Any other charge takes the change of the nearest one that was repeated without a trapped carrier. Where its own hole is spread and not trapped, that state takes the change of the one without it. But the hybrid's state takes +0.64 eV at +2 instead, which is r²SCAN's change for another of its structures or spins.", "As the Fermi level rises through the gap, the defect's charge goes from +3 to +1, then −1. (+3/+1) lies 1.05 eV above the valence-band top and 6.77 eV below the conduction-band bottom. It takes more than one electron at once (negative U), and there the charge +2 lies 0.37 eV higher. (+1/−1) lies 1.73 eV above the valence-band top and 6.09 eV below the conduction-band bottom. It takes more than one electron at once (negative U), and there the charge 0 lies 0.18 eV higher.", "Counting from the valence-band top, the study from r²SCAN's energies, in HSE06's gap of 7.79 eV on r²SCAN's structure, has (+3/0) unsettled at 0.87 eV; (0/−1) at 2.60 eV. That study's energy at a charge of 0 isn't plain r²SCAN's, whose self-interaction tends to spread a carrier. The trapped hole's energy is taken from its orbital, as calculated in the same structure without that carrier.", "At a charge of −1, it has 4 O at 2.10 to 2.13 Å, where Si had 4 O at 1.61 Å, and lies 0.3 Å off the site, and 3 O atoms have moved 0.5 to 0.7 Å away from the defect's site. At a charge of +1, it has 4 O at 2.11 to 2.57 Å, where Si had 4 O at 1.61 Å (of which 1 O is now 3.22 Å away), and lies 1.6 Å off the site, and one O atom has moved 1.5 Å off its site, and two O have formed a bond of 1.44 Å. At a charge of +3, with two unpaired electrons and 97% of the atoms' spin on two O, it has 2 O at 2.03 to 2.09 Å, where Si had 4 O at 1.61 Å (of which 2 O are now 2.65 to 3.21 Å away), and lies 1.8 Å off the site, and 2 Si atoms have moved 1.4 Å away from the defect's site, and two O have formed a bond of 1.20 Å.", "The defect's own relaxation in HSE06 gained 0.07 eV at +3, 0.10 eV at +2, 0.07 eV at +1, 0.02 eV at 0 and 0.01 eV at −1. With self-interaction taken out, the study in r²SCAN traps a hole 2.60 eV from the valence-band top, at a charge of 0. Methods can differ by half an eV or more on such a carrier, even on one structure.", "The following capture's numbers are only for information, and aren't settled, since one of its two states isn't counted as stable. At a charge of 0 the defect can capture an electron from the conduction-band bottom, which frees 6.27 eV. Of that relaxation, 0.38 eV is the correction for the cell's size, mostly for the ions' polarisation beyond it. The motion and its forces are only those within the cell. By the forces that set off that motion, the phonons' mean energy is 82 meV, and so the Huang–Rhys factor is 17. That makes the band 0.80 eV wide at half its height in the cold, and 0.84 eV at 300 K. The two states' parabolas cross 4.2 eV up, which is the classical barrier to capture without light. Any error in HSE06's gap passes into these energies. This capture is at the level (0/−1), 1.55 eV above the valence-band top and 6.27 eV below the conduction-band bottom. That isn't among the levels above, since the state at a charge of 0 misses being stable by 0.18 eV where it comes nearest. In that state, with one unpaired electron and 77% of the atoms' spin on one O, it has 4 O at 2.07 to 2.27 Å, where Si had 4 O at 1.61 Å, and lies 0.3 Å off the site, and one O atom has moved 0.9 Å away from the defect's site.", "At a charge of 0 at least one starting structure didn't settle, or moved atoms too far out for this cell, and is left out. The 4f electrons of Gd are held in the core, so any band edge, level or trapping that they would bring is left out. At a charge of +1 even the tetrahedra far from the defect turn, though they keep their bonds, so the energy there depends more than usual on the cell's size.", "HSE06 often makes so wide a gap too narrow, by a few tenths of an eV or, in the widest, by over 2 eV, so levels may lie further from one edge or both than is given, and one just inside the true gap may be missed.", "The search didn't go past a charge of +3, at which two O are bonded to each other. Such a state can often take a further hole, so a higher charge may be stable.", "The search can miss holes that are trapped on separate anions, and the hybrid was given a further start for them only where its notes say so, on one choice of atoms. So a state with several holes may lie lower than any here, by some tenths of an eV or more, which would move or add levels on the valence band's side.", "This Gd has no valence electron left to give once the defect's charge is −1, so at +1 the further holes are on the host's atoms."], "on DD-RSH-CAM": ["Our DFT code then relaxed the perfect cell and eleven of the defect's structures in DD-RSH-CAM, on the same lattice. The perfect cell's atoms moved by up to 0.10 Å, which gained 1.10 eV, and the defect's structures were given the same moves beforehand. The valence-band top and the gap of 10.96 eV are DD-RSH-CAM's by our DFT code for the crystal's own cell, whose atoms were relaxed likewise, but on a k-mesh and with its symmetry kept. That widened the gap by 0.13 eV. DD-RSH-CAM's share of exact exchange falls from 100% at short range to 42% at long range, which is the inverse of the crystal's electronic permittivity, and is half way between at 0.3 Å.", "At each structure's end our DFT code searched for a lower electronic state, with the net spin free. The atoms were held in that search, so it can miss a state that is lower only once they have moved. For the states that count it found none more than 0.03 eV lower.", "At a charge of +3 the defect was also relaxed from the structure and spin that it has in HSE06, which gave no clearly lower state that it holds tightly. At a charge of +2 the defect was also relaxed from the structure and spin that it has in HSE06, which gave no clearly lower state that it holds tightly. At a charge of +1 the defect was also relaxed from the structure and spin that it has in HSE06, which gave no clearly lower state that it holds tightly. Last, this hybrid relaxed the defect straight from each supplied structure. At +3 and +2 that gave the state that counts, whose gain on relaxing is from there.", "With r²SCAN, VASP also relaxed the states that are stable or nearly so in a larger supercell, of 162 atoms whose images lie 13.8 Å apart, and corrected them likewise. That changed their energies by +1.22 eV at +3, +0.46 eV at +2, +0.31 eV at +1, −0.12 eV at 0 and −0.11 eV at −1. DD-RSH-CAM wasn't run in that cell, and its energies at those charges are given the same changes. Any other charge takes the change of the nearest one that was repeated without a trapped carrier. Where its own hole is spread and not trapped, that state takes the change of the one without it.", "As the Fermi level rises through the gap, the defect's charge goes from +3 to +2, then +1, then 0, then −1. (+3/+2) lies 3.00 eV above the valence-band top and 7.97 eV below the conduction-band bottom. (+2/+1) lies 3.46 eV above the valence-band top and 7.50 eV below the conduction-band bottom. (+1/0) lies 3.66 eV above the valence-band top and 7.30 eV below the conduction-band bottom. (0/−1) lies 3.79 eV above the valence-band top and 7.17 eV below the conduction-band bottom.", "Counting from the valence-band top, the study from r²SCAN's energies, in HSE06's gap of 7.8 eV, has (+3/0) unsettled at 0.87 eV; (0/−1) at 2.60 eV. That puts (0/−1) 5.20 eV below HSE06's conduction-band bottom. That study's energy at a charge of 0 isn't plain r²SCAN's, whose self-interaction tends to spread a carrier. The trapped hole's energy is taken from its orbital, as calculated in the same structure without that carrier.", "At a charge of −1, it has 4 O at 2.10 Å, where Si had 4 O at 1.59 Å, and lies 0.3 Å off the site, and 4 O atoms have moved 0.6 to 0.7 Å away from the defect's site. At a charge of 0, with one unpaired electron and 87% of the atoms' spin on one O, it has 4 O at 2.05 to 2.28 Å, where Si had 4 O at 1.59 Å, and lies 0.3 Å off the site, and 2 O atoms have moved 0.7 to 0.9 Å away from the defect's site. At a charge of +1, it has 4 O at 2.10 to 2.52 Å, where Si had 4 O at 1.59 Å (of which 1 O is now 3.15 Å away), and lies 1.6 Å off the site, and one O atom has moved 1.4 Å off its site, and two O have formed a bond of 1.40 Å. At a charge of +2, with one unpaired electron and 80% of the atoms' spin on one O, it has 4 O at 2.07 to 2.52 Å, where Si had 4 O at 1.59 Å (of which 1 O is now 3.06 Å away), and lies 1.9 Å off the site, and one O atom has moved 1.9 Å off its site, and two O have formed a bond of 1.31 Å. At a charge of +3, with two unpaired electrons and 98% of the atoms' spin on two O, it has 2 O at 2.02 to 2.08 Å, where Si had 4 O at 1.59 Å (of which 2 O are now 2.63 to 3.18 Å away), and lies 1.8 Å off the site, and 2 Si atoms have moved 1.5 Å away from the defect's site, and two O have formed a bond of 1.16 Å.", "The defect's own relaxation in DD-RSH-CAM gained 0.76 eV at +3, 1.26 eV at +2, 1.18 eV at +1, 0.24 eV at 0 and 0.18 eV at −1. With self-interaction taken out, the study in r²SCAN traps a hole 2.60 eV from the valence-band top, at a charge of 0. Methods can differ by half an eV or more on such a carrier, even on one structure.", "At a charge of 0 the defect can capture an electron from the conduction-band bottom, which frees 7.17 eV. The atoms then move, by 2.5 amu^½ Å in mass-weighted distance, and give 1.62 eV to phonons, so the emission peaks at 5.56 eV. Of that relaxation, 0.40 eV is the correction for the cell's size, mostly for the ions' polarisation beyond it. The motion and its forces are only those within the cell. By the forces that set off that motion, the phonons' mean energy is 88 meV, and so the Huang–Rhys factor is 18. That makes the band 0.89 eV wide at half its height in the cold, and 0.92 eV at 300 K. The two states' parabolas cross 4.8 eV up, which is the classical barrier to capture without light. Any error in DD-RSH-CAM's gap passes into these energies. Stiff modes rule the phonons' mean energy, so the Huang–Rhys factor is a lower bound. This isn't the light of a transition within Gd's own d or f shells, which wasn't calculated. This hybrid's light, as it's calculated here, wasn't checked against measurement.", "At a charge of 0 at least one starting structure didn't settle, or moved atoms too far out for this cell, and is left out. The 4f electrons of Gd are held in the core, so any band edge, level or trapping that they would bring is left out. At a charge of +2 and +1 even the tetrahedra far from the defect turn, though they keep their bonds, so the energy there depends more than usual on the cell's size.", "The charges +1 and 0 are stable by 0.10 eV at most, which is within this method's error, so they may not all be stable. In the study in r²SCAN, the last hole at a charge of +2 and +1 is bound hardly more deeply, if at all, than one that traps itself in the perfect crystal, which gains 0.68 eV with its self-interaction avoided. So it may belong or pass to the host, and those charges may not be stable. In our tests on oxides of Zn, Cd or main-group metals, DD-RSH-CAM's gap was usually wider than the measured one, in nine of them by 0.7 eV on average. So this gap may be too wide, and levels may lie nearer one edge or both than is given.", "The search didn't go past a charge of +3, at which two O are bonded to each other. Such a state can often take a further hole, so a higher charge may be stable.", "The search can miss holes that are trapped on separate anions, and the hybrid was given a further start for them only where its notes say so, on one choice of atoms. So a state with several holes may lie lower than any here, by some tenths of an eV or more, which would move or add levels on the valence band's side.", "This Gd has no valence electron left to give once the defect's charge is −1, so at +1 the further holes are on the host's atoms."]}, "run_times": ["HSE06 single point, with a search for lower states, in our DFT code (72 atoms): 142 s on 8 vCPUs (AMD EPYC).", "HSE06 relaxation, with a search for lower states, in our DFT code (72 atoms): 133 s on 8 vCPUs (AMD EPYC).", "HSE06 band edges of the host in our DFT code (9 atoms): 10 s on 16 vCPUs (AMD EPYC).", "HSE06 relaxation of the host's own cell in our DFT code (9 atoms): 19 s on 8 vCPUs (AMD EPYC).", "HSE06 band edges of the host in our DFT code (9 atoms): 29 s on 8 vCPUs (Intel Xeon).", "HSE06 relaxation, with a search for lower states, in our DFT code, 9 runs (72 atoms): 12 to 34 s each on one H200.", "DD-RSH-CAM single point, with a search for lower states, in our DFT code (72 atoms): 212 s on 8 vCPUs (AMD EPYC).", "DD-RSH-CAM relaxation, with a search for lower states, in our DFT code (72 atoms): 233 s on 8 vCPUs (AMD EPYC).", "DD-RSH-CAM band edges of the host in our DFT code (9 atoms): 22 s on 16 vCPUs (AMD EPYC).", "DD-RSH-CAM relaxation of the host's own cell in our DFT code (9 atoms): 56 s on 8 vCPUs (AMD EPYC).", "DD-RSH-CAM band edges of the host in our DFT code (9 atoms): 30 s on 8 vCPUs (AMD EPYC).", "DD-RSH-CAM relaxation, with a search for lower states, in our DFT code, 10 runs (72 atoms): 24 to 53 s each on one H200.", "HSE06 relaxation, with a search for lower states, in our DFT code, 2 runs (72 atoms): 21 to 38 s each on one H100.", "HSE06 single point, with a search for lower states, in our DFT code (72 atoms): 12 s on one H200.", "DD-RSH-CAM relaxation, with a search for lower states, in our DFT code, 3 runs (72 atoms): 32 to 71 s each on one H100.", "DD-RSH-CAM single point, with a search for lower states, in our DFT code (72 atoms): 16 s on one H200.", "HSE06 single point of a reference in our DFT code, 2 runs (2 atoms): 11 to 27 s each on 8 vCPUs (AMD EPYC).", "r²SCAN single point, with a search for lower states, in our DFT code, 4 runs (72 atoms): 26 to 132 s each on 8 vCPUs (AMD EPYC, AMD EPYC 9755).", "r²SCAN single point of a reference in our DFT code, 2 runs (2 atoms): 3 to 6 s each on 8 vCPUs (AMD EPYC)."]}